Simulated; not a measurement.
{"material": "amorphous Sb₃₁Ge₂₈Te₂₆Se₁₅", "family": "selector and phase-change alloys", "design": {"base": "Sb", "second": "Ge", "second_percent": 28, "third": "Te", "third_percent": 26, "fourth": "Se", "fourth_percent": 15}, "nominal_atomic_percent": {"Ge": 28.0, "Sb": 31.0, "Se": 15.0, "Te": 26.0}, "method": "One cell of this glass, which learned potentials quenched from the melt and DFT then relaxed. One cell's values scatter about the glass's. The melts were cooled under a load, which was chosen to bring six trial glasses near their measured densities. So fast a quench leaves more disorder than a real glass has, and the composition may really crystallise or unmix. VASP then calculated the cells in r²SCAN+rVV10 at one k-point, without spin. A cell counts as relaxed if no force is over 0.15 eV/Å. A learned potential proposes how the ions follow a strain or a field, and directions in which it slides are pinned. That can leave one cell's modulus a fifth too high. The moduli are Voigt's averages, an upper bound. Neighbours are counted within 0.4 Å of the sum of their covalent radii but not across four-membered rings, and their means are over the atoms. The mean bond length averages each kind of bond's median. The formation energy is from the elements' crystals and molecules, whose runs had their own cutoff and k-meshes, with no correction. The electrons' responses are plain r²SCAN's. The spectrum is of independent electrons on a finer mesh, with the empty bands raised by HSE06's shift. Tauc's line is fitted where α is 100,000 to 400,000 per cm. The index is at 1550 nm, from that spectrum alone. The index leaves out the defects' absorption, below the Tauc gap or under 0.25 eV in r²SCAN. A nearly gapless cell's index can be a fifth from the others'.", "check_against_measurements": {"summary": "Against measurements on chalcogenide films and glasses, this method's mean error, and its root-mean-square error in a change, were: density 3% low and 4% (32 cases, and 1 with no value); Young's modulus 14% low and 20% (32 cases); index 7% high and 11% (18 cases); dielectric constant κ 4% high and 24% (8 cases, and 2 with no value); Tauc gap 22% low and 29% (27 cases). Over amorphous materials of all sorts, they were 1% high and 2% for 50 bond lengths, and 1% high and 13% for 53 coordination numbers. Between like materials the Tauc gap did no better than predicting no change. There were too few cases to judge dielectric constant κ. No formation energy or thermal conductivity was compared.", "properties": {"density": {"bar": "met", "least_change_taken_as_resolved": "10%"}, "Young's modulus": {"bar": "missed, with an error in a change of 20%, against a bar of 13% and 44% for predicting no change", "least_change_taken_as_resolved": "22%"}, "refractive index": {"bar": "missed, with an error in a change of 11%, against a bar of 3.5% and 22% for predicting no change", "least_change_taken_as_resolved": "13%"}, "mean bond length": {"bar": "missed, with an error in a change of 2.7% among films, against a bar of 2% and 22% for predicting no change", "least_change_taken_as_resolved": "4%"}, "mean coordination number": {"bar": "missed, with an error in a change of 13% (15% among films), against a bar of 10% and 69% for predicting no change", "least_change_taken_as_resolved": "17%"}}, "failed": {"Tauc gap, between like materials": "an error in a change of 29%, against a bar of 9% and 24% for predicting no change"}}, "atoms_in_the_cell": {"Ge": 27, "Sb": 30, "Se": 15, "Te": 25}, "density_g_per_cm3": 5.507, "youngs_modulus_gpa": 27.289, "mean_coordination": 2.845, "mean_bond_length_angstrom": 2.705, "formation_energy_ev_per_atom": 0.006, "bulk_modulus_gpa": 20.031, "shear_modulus_gpa": 10.719, "failures": [], "structure_from_the_learned_potential": {"cubic_cell_side_angstrom": 14.259, "positions_angstrom": {"Ge": [[3.22, 5.284, 2.792], [8.856, 4.083, 5.715], [13.715, 11.028, 13.865], [1.238, 1.986, 0.976], [11.756, 9.289, 10.549], [12.299, 0.626, 9.209], [3.36, 3.566, 8.922], [13.981, 5.344, 10.738], [13.663, 14.056, 11.134], [1.905, 8.614, 2.472], [8.634, 1.515, 1.406], [1.723, 0.973, 11.279], [9.465, 2.628, 7.621], [4.098, 7.846, 10.775], [7.903, 12.501, 3.752], [10.854, 1.769, 0.189], [13.352, 2.709, 2.305], [12.909, 9.823, 3.064], [13.16, 1.985, 6.111], [12.472, 13.036, 13.09], [9.742, 10.582, 0.805], [5.397, 10.774, 12.037], [7.633, 8.2, 11.917], [14.236, 7.246, 9.013], [9.761, 0.44, 6.476], [11.257, 7.288, 11.904], [4.798, 8.048, 0.398]], "Sb": [[10.935, 10.005, 4.866], [14.212, 9.588, 11.694], [4.408, 1.402, 3.105], [3.29, 5.959, 7.366], [4.631, 4.291, 5.344], [1.392, 2.749, 5.417], [3.163, 7.993, 4.864], [10.525, 6.481, 2.79], [8.672, 4.135, 12.053], [2.646, 12.061, 5.741], [6.98, 12.305, 7.77], [6.498, 10.273, 3.102], [7.687, 2.97, 3.528], [8.239, 5.072, 1.658], [2.064, 0.237, 7.454], [1.64, 11.094, 1.189], [7.185, 14.246, 5.66], [5.7, 9.106, 5.636], [7.64, 2.813, 9.621], [8.801, 0.61, 11.142], [4.788, 13.822, 0.833], [4.473, 10.948, 7.53], [2.914, 12.93, 9.734], [6.93, 5.995, 5.946], [1.134, 9.66, 6.129], [12.018, 3.17, 8.283], [10.964, 2.374, 11.849], [9.4, 7.321, 8.463], [5.562, 14.218, 9.399], [2.945, 4.449, 12.798]], "Se": [[6.971, 9.916, 13.609], [11.713, 3.899, 0.961], [7.68, 13.518, 1.536], [5.938, 9.6, 10.063], [3.584, 3.219, 1.33], [0.03, 11.753, 3.19], [12.299, 8.534, 8.301], [12.536, 0.152, 0.801], [2.172, 5.788, 10.731], [2.449, 6.832, 0.902], [1.193, 2.413, 9.106], [10.466, 5.686, 10.243], [12.113, 9.621, 0.768], [14.045, 7.785, 3.3], [9.1, 8.493, 3.845]], "Te": [[10.473, 12.258, 3.24], [6.747, 6.153, 8.786], [14.245, 11.836, 9.882], [1.711, 0.57, 3.603], [11.761, 1.395, 4.054], [4.482, 2.677, 11.201], [0.513, 5.774, 6.893], [5.538, 6.332, 12.731], [2.037, 13.921, 14.046], [4.873, 2.101, 7.161], [1.989, 9.019, 8.761], [5.88, 13.289, 12.074], [7.034, 2.228, 13.692], [10.106, 13.436, 8.92], [13.526, 13.769, 7.067], [10.073, 12.091, 12.819], [0.422, 2.968, 12.758], [9.265, 9.801, 9.996], [13.475, 6.659, 13.061], [0.394, 4.652, 3.535], [3.041, 9.756, 12.607], [11.083, 5.334, 5.304], [9.545, 7.537, 13.816], [6.058, 6.634, 2.55], [4.26, 12.08, 3.14]]}}, "structure_relaxed_by_dft": {"cubic_cell_side_angstrom": 14.442, "positions_angstrom": {"Ge": [[3.731, 5.479, 2.878], [8.972, 4.163, 5.753], [13.854, 11.22, 13.983], [1.315, 2.077, 1.342], [11.932, 9.289, 10.685], [12.384, 0.719, 9.344], [3.443, 3.845, 9.267], [14.155, 5.246, 11.033], [13.771, 14.24, 11.272], [1.906, 8.723, 2.515], [8.733, 1.504, 1.389], [1.666, 1.044, 11.534], [9.538, 2.673, 7.682], [4.095, 7.995, 11.072], [8.038, 12.695, 3.748], [10.916, 1.683, 0.172], [13.43, 2.62, 2.321], [13.097, 9.976, 3.102], [13.25, 2.117, 6.135], [12.515, 13.163, 13.177], [9.864, 10.614, 0.712], [5.423, 10.916, 12.252], [7.639, 8.292, 12.02], [0.048, 7.13, 9.17], [9.83, 0.461, 6.555], [11.378, 7.386, 12.163], [4.825, 8.284, 0.48]], "Sb": [[11.038, 9.984, 4.826], [14.387, 9.771, 11.778], [4.598, 1.625, 3.247], [3.375, 6.304, 7.243], [4.638, 4.307, 5.554], [1.292, 3.006, 5.42], [3.25, 8.218, 4.915], [10.722, 6.47, 2.683], [8.75, 4.115, 12.243], [2.829, 12.273, 6.433], [7.176, 12.34, 7.791], [6.528, 10.678, 2.742], [7.844, 2.977, 3.549], [8.369, 5.051, 1.632], [2.047, 0.705, 7.676], [1.602, 11.306, 1.205], [7.239, 14.366, 5.727], [5.985, 9.151, 5.142], [7.771, 2.819, 9.761], [8.792, 0.483, 11.22], [4.735, 14.125, 1.004], [4.955, 10.633, 7.328], [2.741, 12.885, 9.341], [6.981, 6.033, 6.073], [1.231, 9.867, 6.323], [12.097, 3.254, 8.305], [10.94, 2.234, 12.006], [9.685, 7.231, 8.59], [5.434, 14.082, 9.325], [2.955, 4.467, 13.082]], "Se": [[7.101, 10.049, 13.721], [11.864, 3.803, 0.875], [7.804, 13.703, 1.526], [5.913, 9.693, 10.297], [4.144, 3.472, 1.487], [0.034, 11.907, 3.279], [12.543, 8.437, 8.47], [12.435, 14.388, 0.802], [2.152, 5.814, 10.996], [2.61, 6.91, 1.017], [1.218, 2.576, 9.379], [10.654, 5.702, 10.566], [12.324, 9.773, 0.777], [14.219, 7.923, 3.391], [9.312, 8.582, 3.455]], "Te": [[10.62, 12.357, 3.369], [6.926, 6.276, 8.94], [14.062, 11.995, 9.907], [1.865, 0.675, 3.771], [11.73, 1.569, 4.132], [4.515, 2.716, 11.489], [0.577, 5.9, 6.836], [5.593, 6.505, 13.026], [1.916, 14.118, 0.067], [4.977, 2.2, 7.487], [2.011, 9.003, 8.899], [5.643, 13.459, 12.089], [7.115, 2.225, 13.876], [10.243, 13.636, 8.989], [13.721, 14.146, 7.177], [10.213, 12.036, 12.805], [0.41, 2.971, 13.023], [9.502, 9.799, 9.856], [13.665, 6.807, 13.233], [0.463, 4.656, 3.315], [3.109, 9.866, 12.953], [11.173, 5.511, 5.331], [9.632, 7.767, 14.042], [6.317, 6.754, 2.563], [4.284, 12.319, 3.172]]}}, "run_times": ["melt and quench on a learned NEP in LAMMPS, and an anneal on PET-MAD-S 1.6, 6 runs (97 to 103 atoms): 791 to 1,046 s each on 4 vCPUs (AMD EPYC, Intel Xeon).", "r²SCAN+rVV10 relaxation in VASP, 6 runs (97 to 103 atoms): 661 to 1,195 s each on 16 vCPUs (AMD EPYC, Intel Xeon).", "r²SCAN response to a field in VASP, 3 runs (97 to 103 atoms): 3,939 to 8,541 s each on 16 vCPUs (AMD EPYC, Intel Xeon).", "r²SCAN+rVV10 force constants in VASP, 2 runs (97 to 103 atoms): 574 to 665 s each on 16 vCPUs (AMD EPYC).", "r²SCAN+rVV10 elastic constants in VASP, 6 runs (97 to 103 atoms): 808 to 1,223 s each on 16 vCPUs (AMD EPYC, Intel Xeon).", "HSE06 levels in VASP, 4 runs (97 to 103 atoms): 179 to 268 s each on 16 vCPUs (AMD EPYC, Intel Xeon).", "r²SCAN optical spectrum in VASP, 4 runs (97 to 103 atoms): 460 to 752 s each on 16 vCPUs (AMD EPYC, Intel Xeon).", "r²SCAN response to a field in VASP, with no result: 116 s on 16 vCPUs (AMD EPYC)."]}